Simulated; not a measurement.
{"formula": "CuMgZn2S4", "space_group": "I-42m", "property": "magnetic ground state among collinear orders", "method": {"name": "r²SCAN", "program": "dft", "known_error": "On metals with no moment on V to Ni or in an f shell in our tests, it told rightly whether a magnet has a net moment or is an antiferromagnet in 4 of 7, gave moments to 7 of 18 that have no magnetic order, and made weak magnets' moments several times too large. Its competing phases and elements may have used any of our builds. Put on one zero, their energies agreed within 0.13 meV per atom in nine of ten, but about one magnetic run in fifty ended in another state."}, "notes": ["The moments are spins alone, and a site's is that within a sphere whose radius is about 0.4 of its atom's shortest bond."], "caution": "Some of these results are doubtful; see the notes after them.", "structure": {"cell": {"a": 5.368, "c": 11.012}, "sites": [["Cu", "2a", 0, 0, 0], ["Mg", "2b", 0, 0, 0.5], ["Zn", "4d", 0, 0.5, 0.25], ["S", "8i", 0.2375, 0.2375, 0.1276]], "relaxed_in": "r²SCAN", "starting_structure": "a calculated one from the Alexandria database"}, "values": {"magnetic_order": "ferromagnetic", "kind_of_order_is_decided_in_this_method": false, "net_moment_μB_per_formula_unit": 0.8, "magnetisation_T": 0.059, "site_moments_μB": {"Cu": 0.32, "S": 0.08}, "spin_polarisation_at_fermi_level_percent": -58, "list_of_orders": [{"order": "parallel spins", "energy_meV_per_magnetic_atom": 0}, {"order": "spins opposed in none of the Cu–Cu pairs at 5.37 Å and all at 6.69 Å", "energy_meV_per_magnetic_atom": 3.3}, {"order": "spins opposed in all of the Cu–Cu pairs at 5.37 Å and half at 6.69 Å", "energy_meV_per_magnetic_atom": 5.9}, {"order": "no moments", "energy_meV_per_magnetic_atom": 11.4}]}, "ground_state": {"method": "r²SCAN", "program": "dft", "energy_above_hull_meV_per_atom": 91}, "notes_on_the_results": {"notes": ["By their coarse meshes of k-points, the list's energies can be several meV off.", "The polarisation is averaged over about 0.1 eV, and is negative since it favours the minority spin.", "The magnetic order is undecided, since the lowest states are too close to rank with confidence. One of them has opposed spins and no net moment, and the values are for another. DFT often gives a metal weak moments that the real one lacks, so this one's may not be real.", "This is the lowest state found from seven collinear starts. The list's distances and energies, per Cu, are from rougher runs with fewer k-points, on the structure relaxed from parallel spins. With the full k-points, and relaxed only where that promised a gain, the best other state lies 1.7 meV per Cu higher. The list leaves out further states, from +12.1 up.", "It isn't a half-metal: the majority spin has a gap of 2.79 eV, but the Fermi level lies 0.15 eV below it."]}}